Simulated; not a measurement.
{"material": "amorphous SiO₂/largely crystalline HfO₂ with an oxide layer of 50% Ge and 50% V, at 3.6×10¹⁴ cations/cm²", "family": "thinner and thicker dipole layers between amorphous silica and largely crystalline hafnia", "design": {"dopant": "V", "codopant": "Ge", "share": 50, "cations": 4}, "added_cations_1e14_per_cm2": {"Ge": 1.81, "V": 1.81}, "method": "Learned potentials made this structure. NEP89 quenched the two films, and PET-MAD relaxed them, and then, with every mass set to 25 u, melted the middle of the stack at 5000 K, held it at 3200 K for 4.5 ps, cooled it to 1400 K in 9 ps and then to 100 K, and relaxed it. r²SCAN at 500 eV (PAW, Γ point, dipole correction) then relaxed it for up to 12 steps, towards 0.12 eV/Å. Atoms tagged 0 stayed where the potentials put them, and those tagged 2 moved as one body. The undoped stacks' and crystalline oxides' values were calculated beforehand in the DFT code, with the same PAW files. A threshold shift is the vacuum step of a blank, which is the same stack with a layer of HfO₂, less this stack's. The blank's layer has as many cations as this one. What HSE06 adds to the blank is taken from a blank with eight. No cell was tested for whether bonds still join the silica to the hafnia.", "check_against_measurements": "At this dose the method failed its check. With La, Al and Y, mean shifts from the blank were 0.165 V off, where predicting no shift gives 0.166, though the three came out in the measured order. From the stack with no layer, which wasn't the check's zero, they were 0.05 V off. The measured values were interpolated or scaled from other doses, and the other elements and quantities are unchecked at this one. No measured shift was compared for Ge. No measured shift was compared for V.", "limits": "There is no silicon channel, gate metal or fixed charge, and the layer was put at the interface by hand. The potentials have no explicit long-range electrostatics. PET-MAD's energies favour large dipoles more than r²SCAN's do, so it probably exaggerates differences between layers. The slab's free faces can set its gap. The melt's height is fixed by an assumed volume for each oxide, which the added thickness mostly repeats.", "note": "This is one small glass. Its step scatters from glass to glass by 0.6 to 1.2 V, depending on the layer, so only the mean of many is a prediction. A state's shares are as the DFT code divides it among the atoms, and another division would give other shares.", "zero_of_the_shifts": "The blank only adds HfO₂ to HfO₂, which should shift nothing, yet its vacuum step lies 0.21 ± 0.05 V from that of the stack with no layer, for an unknown cause. So the zero of these shifts is unsure by about that much, and those from the blank were mostly more negative than the measured ones. This layer's mean shift is negative from the blank and positive from the stack with no layer, so the calculation doesn't show which way it moves a threshold.", "threshold_shift_of_all_cells_V": {"mean": -0.14, "standard_error": 0.072, "cells": 121, "mean_from_the_stack_with_no_layer": 0.063}, "r2SCAN": {"vacuum_step_hafnia_less_silica_eV": -1.155, "slab_gap_eV": 2.531, "highest_filled_state_shares": {"O": 0.96, "Si": 0.0, "Hf": 0.04, "V": 0.0, "Ge": 0.0}, "lowest_empty_state_shares": {"O": 0.29, "Si": 0.01, "Hf": 0.02, "V": 0.67, "Ge": 0.01}, "threshold_shift_V": -1.321, "largest_force_left_eV_per_angstrom": 0.078, "dopants": {"Ge": {"effective_coordination_number": 3.97, "oxygen_bond_angstrom": 1.74, "share_of_its_oxygens_on_Si": 0.5, "share_of_its_oxygens_on_Hf": 0.38}, "V": {"effective_coordination_number": 3.69, "oxygen_bond_angstrom": 1.696, "share_of_its_oxygens_on_Si": 0.25, "share_of_its_oxygens_on_Hf": 0.5}}, "Si_O_Si_bridges": 42, "oxygens_on_one_Si": 12, "O_O_bonds": 0}, "structure_from_the_learned_potentials": {"cell_angstrom": [10.5, 10.5, 28.0], "elements": "O O O O O O Si Si Si O O O Si O Si Si Si Si O O O O O Si O O O Si O O Si O O O Si O O O Si O O Si O O O O O Si Si O Si O O O O O Si O O Si O Si O Si Si Si O O Si O O O O Hf Hf O Hf Hf O O Hf O O O Hf O O O O O O O Hf O Hf O O O O O Hf Hf O O O Hf Hf Hf O Hf O Hf O O O Hf O Hf O O O O O Hf O O O O O Hf O O Hf O Hf O O O Hf O O Hf Hf O O O O V O O O O Ge Ge O O V", "tags": "1100110000001101000110000111010110110110110000010000101110000101010101111222211212222121212221212122212221121111211212122121111222121111111122121111111111111", "positions_angstrom": [[3.537, 4.56, 13.222], [3.837, 5.518, 10.733], [2.245, 6.961, 5.961], [9.739, 0.756, 5.174], [1.122, 1.176, 11.051], [7.78, 0.633, 10.338], [4.377, 3.445, 6.742], [8.325, 4.834, 6.522], [2.793, 5.748, 6.889], [3.972, 4.904, 6.11], [1.731, 2.239, 8.812], [9.006, 8.667, 5.502], [5.996, 10.122, 13.769], [8.546, 5.711, 15.229], [6.05, 4.673, 8.75], [8.095, 0.951, 11.914], [5.438, 9.182, 6.578], [8.047, 7.608, 6.299], [8.058, 1.578, 6.945], [1.444, 5.55, 11.679], [4.068, 8.043, 10.169], [2.16, 9.079, 7.711], [0.265, 2.458, 6.751], [9.608, 6.411, 8.533], [4.755, 3.789, 8.302], [7.031, 4.237, 10.001], [0.19, 3.992, 16.983], [1.752, 10.238, 10.662], [3.973, 8.956, 5.903], [9.59, 5.204, 12.594], [6.451, 1.424, 6.822], [8.318, 2.568, 11.846], [5.725, 5.442, 15.306], [10.213, 9.863, 7.381], [10.448, 5.094, 11.198], [0.136, 3.62, 10.53], [1.187, 9.284, 5.304], [5.682, 6.196, 9.129], [2.864, 4.738, 11.733], [9.506, 5.06, 7.635], [9.673, 6.02, 10.112], [0.126, 2.854, 15.762], [5.422, 9.258, 8.221], [1.712, 4.614, 7.361], [3.032, 2.526, 6.628], [6.487, 8.022, 6.172], [5.645, 2.652, 6.11], [4.19, 6.57, 9.572], [9.346, 2.083, 6.084], [3.34, 6.514, 8.201], [2.411, 8.58, 6.175], [6.914, 4.845, 7.369], [9.218, 10.414, 12.462], [8.411, 7.38, 7.908], [2.038, 9.47, 12.043], [0.612, 9.438, 9.847], [1.391, 2.594, 10.363], [0.404, 7.352, 8.304], [8.251, 6.157, 5.585], [1.647, 2.975, 7.383], [6.047, 0.08, 6.019], [4.442, 9.478, 9.553], [5.942, 1.275, 8.355], [6.952, 3.419, 11.432], [10.173, 9.781, 5.76], [6.252, 1.051, 9.947], [8.738, 3.546, 5.601], [5.437, 10.288, 10.499], [0.667, 8.96, 8.325], [2.642, 3.254, 11.144], [3.075, 10.368, 9.719], [5.627, 0.04, 15.275], [9.642, 7.848, 13.644], [1.988, 4.363, 21.294], [8.985, 4.357, 21.3], [0.236, 0.222, 21.002], [0.241, 6.946, 22.395], [7.204, 8.299, 18.689], [5.393, 9.378, 19.123], [7.239, 5.472, 21.015], [9.157, 0.074, 17.155], [7.239, 0.223, 21.009], [5.49, 5.803, 22.826], [0.22, 2.943, 20.811], [3.737, 1.694, 22.395], [8.8, 4.349, 19.158], [1.986, 0.554, 22.812], [8.627, 1.752, 17.935], [5.485, 2.991, 22.779], [6.687, 4.225, 12.815], [1.996, 8.246, 22.758], [3.755, 8.196, 20.806], [0.232, 1.695, 22.394], [9.144, 3.061, 15.078], [3.746, 6.949, 22.394], [1.586, 3.387, 15.133], [8.992, 8.244, 22.772], [0.641, 5.94, 14.876], [1.992, 5.807, 22.818], [1.979, 2.993, 22.761], [5.491, 9.608, 21.29], [0.169, 8.067, 18.677], [8.988, 0.548, 22.82], [3.74, 0.223, 21.0], [5.496, 8.245, 22.77], [7.212, 2.914, 18.696], [5.27, 0.081, 17.217], [5.491, 4.358, 21.303], [6.832, 0.786, 12.971], [5.138, 5.19, 17.426], [3.586, 4.055, 16.638], [7.159, 3.909, 14.783], [5.482, 0.548, 22.818], [3.462, 1.236, 16.702], [0.403, 1.32, 16.292], [7.235, 1.695, 22.402], [5.616, 4.315, 19.117], [8.987, 9.608, 21.293], [5.812, 1.671, 18.146], [8.994, 5.801, 22.824], [3.745, 2.944, 20.814], [3.29, 6.169, 17.963], [3.743, 5.47, 21.01], [2.002, 10.348, 16.212], [7.229, 9.696, 17.283], [5.553, 2.794, 15.004], [4.598, 9.782, 13.028], [8.978, 2.992, 22.778], [7.233, 2.941, 20.817], [1.989, 9.612, 21.286], [8.704, 7.057, 18.162], [0.237, 5.469, 21.009], [3.788, 7.998, 18.682], [0.419, 9.413, 17.205], [3.588, 2.553, 15.226], [7.045, 8.856, 13.701], [2.653, 0.973, 14.257], [5.728, 7.046, 18.056], [1.916, 5.288, 16.481], [7.234, 4.263, 17.016], [0.235, 8.194, 20.809], [7.243, 6.948, 22.401], [9.121, 5.22, 17.458], [7.245, 8.193, 20.812], [3.142, 6.406, 15.273], [0.577, 6.353, 17.687], [5.842, 2.311, 10.909], [4.359, 5.893, 14.197], [1.986, 8.781, 19.206], [3.586, 9.275, 17.164], [9.014, 10.177, 15.24], [4.731, 7.068, 13.223], [8.731, 9.344, 13.783], [2.927, 9.892, 13.46], [9.069, 9.418, 19.098], [2.164, 9.036, 14.77], [9.728, 6.175, 14.072]]}, "structure_after_r2SCAN": {"cell_angstrom": [10.5, 10.5, 28.0], "elements": "O O O O O O Si Si Si O O O Si O Si Si Si Si O O O O O Si O O O Si O O Si O O O Si O O O Si O O Si O O O O O Si Si O Si O O O O O Si O O Si O Si O Si Si Si O O Si O O O O Hf Hf O Hf Hf O O Hf O O O Hf O O O O O O O Hf O Hf O O O O O Hf Hf O O O Hf Hf Hf O Hf O Hf O O O Hf O Hf O O O O O Hf O O O O O Hf O O Hf O Hf O O O Hf O O Hf Hf O O O O V O O O O Ge Ge O O V", "tags": "1100110000001101000110000111010110110110110000010000101110000101010101111222211212222121212221212122212221121111211212122121111222121111111122121111111111111", "positions_angstrom": [[3.498, 4.55, 13.183], [3.809, 5.515, 10.707], [2.245, 6.961, 5.961], [9.739, 0.756, 5.174], [1.123, 1.164, 11.049], [7.791, 0.693, 10.285], [4.377, 3.445, 6.742], [8.325, 4.834, 6.522], [2.793, 5.748, 6.889], [3.972, 4.904, 6.11], [1.731, 2.239, 8.812], [9.006, 8.667, 5.502], [5.965, 10.083, 13.648], [8.514, 5.72, 15.138], [6.05, 4.673, 8.75], [8.098, 0.97, 11.867], [5.438, 9.182, 6.578], [8.047, 7.608, 6.299], [8.058, 1.578, 6.945], [1.41, 5.536, 11.646], [4.08, 8.046, 10.165], [2.16, 9.079, 7.711], [0.265, 2.458, 6.751], [9.608, 6.411, 8.533], [4.755, 3.789, 8.302], [7.048, 4.22, 9.97], [0.178, 3.947, 16.882], [1.752, 10.234, 10.634], [3.973, 8.956, 5.903], [9.54, 5.158, 12.542], [6.451, 1.424, 6.822], [8.291, 2.59, 11.857], [5.707, 5.452, 15.201], [10.213, 9.863, 7.381], [10.425, 5.066, 11.166], [0.11, 3.592, 10.507], [1.187, 9.284, 5.304], [5.686, 6.191, 9.145], [2.834, 4.734, 11.696], [9.506, 5.06, 7.635], [9.66, 6.015, 10.102], [0.084, 2.828, 15.643], [5.422, 9.258, 8.221], [1.712, 4.614, 7.361], [3.032, 2.526, 6.628], [6.487, 8.022, 6.172], [5.645, 2.652, 6.11], [4.192, 6.575, 9.568], [9.346, 2.083, 6.084], [3.34, 6.514, 8.201], [2.411, 8.58, 6.175], [6.914, 4.845, 7.369], [9.222, 10.421, 12.378], [8.411, 7.38, 7.908], [2.019, 9.399, 11.972], [0.597, 9.457, 9.829], [1.377, 2.58, 10.355], [0.404, 7.352, 8.304], [8.251, 6.157, 5.585], [1.647, 2.975, 7.383], [6.047, 0.08, 6.019], [4.454, 9.481, 9.554], [5.942, 1.275, 8.355], [6.929, 3.431, 11.405], [10.173, 9.781, 5.76], [6.247, 1.066, 9.936], [8.738, 3.546, 5.601], [5.462, 10.289, 10.488], [0.667, 8.96, 8.325], [2.625, 3.248, 11.124], [3.088, 10.378, 9.709], [5.564, 0.01, 15.139], [9.618, 7.834, 13.518], [1.892, 4.277, 21.125], [8.889, 4.271, 21.131], [0.14, 0.135, 20.833], [0.146, 6.86, 22.226], [7.126, 8.248, 18.516], [5.314, 9.324, 18.96], [7.144, 5.386, 20.846], [9.081, 0.045, 17.026], [7.144, 0.137, 20.84], [5.395, 5.717, 22.657], [0.125, 2.857, 20.642], [3.642, 1.607, 22.226], [8.729, 4.291, 19.001], [1.89, 0.467, 22.643], [8.55, 1.732, 17.769], [5.389, 2.905, 22.61], [6.627, 4.274, 12.744], [1.901, 8.16, 22.589], [3.66, 8.109, 20.638], [0.137, 1.609, 22.225], [9.094, 3.065, 14.992], [3.65, 6.862, 22.225], [1.517, 3.354, 14.973], [8.896, 8.158, 22.603], [0.621, 5.933, 14.747], [1.896, 5.72, 22.649], [1.884, 2.907, 22.592], [5.396, 9.522, 21.121], [0.086, 8.029, 18.518], [8.892, 0.462, 22.651], [3.645, 0.137, 20.831], [5.4, 8.159, 22.601], [7.133, 2.874, 18.539], [5.193, 0.048, 17.079], [5.395, 4.271, 21.134], [6.822, 0.762, 12.893], [5.069, 5.16, 17.281], [3.529, 4.025, 16.478], [7.11, 3.889, 14.692], [5.387, 0.462, 22.649], [3.401, 1.225, 16.547], [0.341, 1.292, 16.158], [7.14, 1.608, 22.233], [5.532, 4.266, 18.954], [8.891, 9.521, 21.124], [5.734, 1.624, 18.016], [8.899, 5.715, 22.655], [3.65, 2.858, 20.644], [3.207, 6.119, 17.835], [3.648, 5.384, 20.841], [1.939, 10.326, 16.097], [7.153, 9.663, 17.135], [5.507, 2.782, 14.887], [4.569, 9.746, 12.906], [8.883, 2.905, 22.609], [7.138, 2.855, 20.648], [1.894, 9.526, 21.118], [8.63, 6.997, 18.022], [0.142, 5.383, 20.84], [3.706, 7.958, 18.528], [0.348, 9.382, 17.061], [3.53, 2.531, 15.064], [7.014, 8.82, 13.564], [2.613, 0.944, 14.102], [5.636, 7.012, 17.889], [1.867, 5.267, 16.359], [7.172, 4.225, 16.878], [0.14, 8.108, 20.64], [7.148, 6.862, 22.232], [9.077, 5.17, 17.323], [7.15, 8.107, 20.643], [3.126, 6.419, 15.188], [0.503, 6.321, 17.532], [5.822, 2.32, 10.895], [4.333, 5.899, 14.112], [1.901, 8.738, 19.045], [3.509, 9.252, 17.029], [8.952, 10.154, 15.112], [4.68, 7.065, 13.114], [8.693, 9.322, 13.656], [2.91, 9.848, 13.374], [8.979, 9.368, 18.933], [2.124, 9.003, 14.673], [9.689, 6.17, 13.98]]}, "run_times": ["melt and quench of 2 cells with the learned potential PET-MAD, 64 runs (157 atoms): 1,964 to 4,456 s each on 4 vCPUs (AMD EPYC, Intel Xeon).", "r²SCAN relaxation, 128 runs (157 atoms): 90 to 927 s each on 16 vCPUs (AMD EPYC, Intel Xeon).", "HSE06 single point, 4 runs (157 atoms): 409 to 701 s each on 16 vCPUs (AMD EPYC)."]}